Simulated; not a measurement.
{"formula": "Ti2VFe3", "space_group": "P4/mmm", "property": "optical response and colour of a metal", "method": {"name": "r²SCAN", "program": "dft", "known_error": "In our tests on 21 metals, its reflectance near 633 nm missed the measured one by 4 percentage points in the median, but by 19 to 28 in copper, TiN and AuAl₂, and in an earlier test by 38 in VN."}, "notes": ["The spectrum is that of independent particles, without local fields or spin–orbit coupling. The free electrons' damping isn't calculated, but taken as 0.1 eV. The transitions between bands are smeared by 0.1 eV, and their lifetimes, which would smooth peaks and dips, are left out.", "A reflectance is a flat surface's at normal incidence, and the colour is that of its mirror reflection in daylight. They and ε are means over polarisations. The film is free-standing and has that mean ε, and the sunlight is AM1.5G. The sphere is far smaller than the wavelength, and a value for a range is a mean over photon energy. The dip is the lowest clear local minimum from 390 to 750 nm, and its place is only rough.", "These are the figures of the magnetic order that is given, and can change much with that order. The plasma energy and colour can be far off if the moments are false.", "The lowest plasmon is taken as the first energy at which ε₁ rises through zero with an ε₂ under 2, or under 5 if that zero is sharp. The strongest peak of energy loss can lie far higher. Over 8 eV ε₁ often grazes zero, so the plasmon can be many eV wide, and another zero could have counted. Its energy hasn't been tested against measurement.", "The remaining notes are on the crystal's structure and ground state.", "r²SCAN puts the magnetic metals Cr, Fe and Co too low in energy beside many of their compounds, so one that has been made can seem unstable, most of all where that element is among its competing phases.", "r²SCAN can give a metal moments that are too large, or that the real one lacks, and can choose the wrong order."], "values": {"unscreened_plasma_energy_of_free_electrons_eV": 5.11, "least_unscreened_plasma_energy_over_polarisations_eV": 5.06, "polarisation_of_plasmon_and_onset": "none, as they are those of the mean ε", "lowest_plasmon_eV": 15.59, "interband_onset_eV": null, "reflectance_percent": {"450 nm": 48, "550 nm": 48, "633 nm": 52, "650 nm": 53}, "permittivity_at_633_nm": {"ε1": 1.4, "ε2": 19}, "dip_in_reflectance": {"wavelength_nm": 500, "reflectance_percent": 47}, "interband_ε2": {"0.5 eV": 37, "0.75 eV": 35, "1 eV": 31, "1.25 eV": 26, "1.5 eV": 22, "2 eV": 19, "3 eV": 20, "5 eV": 9.3}, "colour_CIELAB": {"L*": 75, "a*": 2, "b*": 1, "C*": 2}, "sunlight_absorbed_by_an_opaque_piece_percent": 43, "daylight_through_a_10_nm_film_percent": 25, "width_of_hyperbolic_range_eV": 0.0, "absorption_of_a_small_sphere_in_water_um2_per_um3": {"400 to 700 nm": 12, "700 to 1350 nm": 5.6}, "mean_interband_ε2_from_800_to_2500_nm": 30}, "structure": {"cell": {"a": 2.977, "c": 8.987}, "sites": [["Ti", "2g", 0, 0, 0.3336], ["V", "1a", 0, 0, 0], ["Fe", "1d", 0.5, 0.5, 0.5], ["Fe", "2h", 0.5, 0.5, 0.158]], "relaxed_in": "r²SCAN", "starting_structure": "a calculated one from the Alexandria database"}, "ground_state": {"method": "r²SCAN", "program": "dft", "energy_above_hull_meV_per_atom": 20, "magnetic_order": "ferrimagnetic"}, "notes_on_the_results": {"notes": ["The mean ε₁ first rises through zero at 1.54 eV, but with an ε₂ of 22 that is too damped to count as a plasmon. The lowest zero that is sharp, or has little loss, is the plasmon at 15.59 eV.", "Up to 8 eV, the mean ε₂ of the transitions between bands has local peaks of 23 at 3.6 eV and 4.3 at 7.4 eV. It is already over 1 at 0.3 eV, the lowest energy that is looked at, so no onset is given. A clear window, in which it stays under 1 just above the plasmon, is looked for only where the plasmon lies under 5 eV.", "The absorption of a small sphere of it in water has no strong, clear peak between 0.5 and 5 eV, but rises to 51 μm² per μm³ by 5 eV. The sphere's plasmon needs ε₁ near −3.5 and a small ε₂.", "From 1.52 eV to 1.60 eV, ε₁ is negative for one polarisation and positive for another. But to count as hyperbolic it has to be larger in size than ε₂ in both, and no such range is 0.05 eV wide. Within that stretch it comes nearest at 1.56 eV, where ε is 0.58 + 22i across c and −0.51 + 23i along c."]}, "run_times": {"this_property": ["r²SCAN single point with independent-particle optics (6 atoms, 1,152 k-points, 103 bands, k·p interpolation between the k-points, spin-polarised): 2.8 min on 4 vCPUs (AMD EPYC)."]}}